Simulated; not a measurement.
{"formula": "BiMnRhO6", "space_group": "P4_2nm", "property": "plasma frequency and Fermi velocity", "method": {"name": "r²SCAN+U (U = 1.7 eV on Mn)", "program": "The DFT code and BoltzTraP2 26.3.1", "known_error": "In our tests on 28 metals, its plasma frequencies missed the measured ones by 13% in the median and were mostly too high, most of all in the magnets Fe and FeSn, at 1.7 and 2.6 times the measured."}, "notes": ["BoltzTraP2 interpolated the bands from 1680 irreducible k-points. The sums over the Fermi surface are at 300 K, without spin–orbit coupling. The plasma frequency is Drude's, unscreened. All electrons are taken to have one mean free path λ, which isn't calculated. Correlations that make electrons heavier are left out.", "These figures depend on the U, and this method can leave a real Mott insulator metallic.", "These are the figures of the magnetic order that is given, and can change much with that order.", "The remaining notes are on the crystal's structure and ground state.", "r²SCAN+U can choose the wrong magnetic order, or give one to a crystal that really has none."], "caution": "The crystal's structure or ground state is in some doubt; see the notes after the results.", "values": {"plasma_frequency_eV": 1.14, "rms_fermi_velocity_1e5_m_per_s": 1.04, "resistivity_times_mean_free_path_1e-16_ohm_m2": 52.5, "lowest_plasma_frequency_eV": 0.7, "highest_plasma_frequency_eV": 1.31, "resistivity_times_mean_free_path_along_best_axis_1e-16_ohm_m2": 41.9, "resistivity_times_mean_free_path_along_worst_axis_1e-16_ohm_m2": 106, "spin_polarisation_of_current_percent": 100}, "structure": {"cell": {"a": 4.656, "c": 9.428}, "sites": [["Bi", "2a", 0, 0, 0], ["Mn", "2a", 0, 0, 0.3328], ["Rh", "2a", 0, 0, 0.6678], ["O", "4c", 0.179, 0.179, 0.4942], ["O", "4c", 0.2019, 0.2019, 0.825], ["O", "4c", 0.198, 0.198, 0.1776]], "relaxed_in": "r²SCAN+U (U = 1.7 eV on Mn)", "starting_structure": "a calculated one from the Alexandria database"}, "ground_state": {"method": "r²SCAN+U", "program": "dft", "energy_above_hull_meV_per_atom": 114, "magnetic_order": "ferromagnetic"}, "notes_on_the_results": {"notes": ["The plasma frequency is 1.31 eV in the ab plane and 0.70 along c, with a root mean square of 1.14.", "The resistivity times λ is 41.9 × 10⁻¹⁶ Ω m² in the ab plane and 106 along c, with a harmonic mean of 52.5.", "The mean plasma frequency is 1.14 eV for the majority spin and 0.01 eV for the minority spin, which add in squares. In these sums the two spins have 0.52 and 0.00 states per eV and atom. With one relaxation time, the current's spin polarisation is 100%, in favour of the majority spin.", "The remaining notes are on the crystal's structure and ground state.", "The crystal comes out as a metal with its U, which suits insulators: a U favours moments, and an order of charges or orbitals that would open a gap can be missed."]}, "run_times": {"this_property": ["r²SCAN+U single point with band energies, 13 runs (18 atoms, 486 k-points, spin-polarised): from 32 s (bands at 108 k-points) to 2.2 min (bands at 420 k-points) on 16 vCPUs, summing to 18 min.", "BoltzTraP2, band interpolation and Boltzmann transport, 5 runs (18 atoms, 10 bands): from 2 s (108 irreducible k-points) to 24 s (1,680 irreducible k-points) on 4 vCPUs (AMD EPYC), summing to 38 s.", "Together these used 4.9 vCPU-hours."]}}